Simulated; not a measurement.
{"formula": "La2RhIn6Sn2", "space_group": "P4/mmm", "property": "electric field gradients and quadrupole couplings", "method": {"name": "r²SCAN", "program": "dft", "known_error": "In our tests on 74 crystals, 83 quadrupole couplings of various elements lay typically 10% from the measured ones, and within 25% four times in five, though small ones can be far off."}, "notes": ["The gradients are for atoms at rest. Vzz is the tensor's principal value of largest size. A coupling is the size of eQVzz/h, for the isotope's tabulated quadrupole moment Q (Stone, IAEA, INDC(NDS)-0833, 2021). A site's number counts its element's sites in the structure's order.", "Spin–orbit coupling is left out, which can move the gradients at and beside In and Sn. In our tests it moved some heavy elements' by next to nothing, and Bi's in Bi₂Se₃ by over half."], "caution": "Some of these results are doubtful; see the notes after them.", "structure": {"cell": {"a": 4.717, "c": 12.569}, "sites": [["La", "2g", 0, 0, 0.305], ["Rh", "1a", 0, 0, 0], ["In", "2e", 0, 0.5, 0.5], ["In", "4i", 0, 0.5, 0.1164], ["Sn", "2h", 0.5, 0.5, 0.3047]], "relaxed_in": "r²SCAN", "starting_structure": "a calculated one, made by putting other elements into a structure from the Materials Project or the Crystallography Open Database and relaxing it with the learned potential PET-OMat"}, "values": {"sites": {"La": {"Vzz_1e21_V_per_m2": 0.8, "asymmetry": 0.0, "isotope": "139La", "quadrupole_coupling_size_MHz": 3.97, "highest_NQR_line_MHz": 0.851}, "Rh": {"Vzz_1e21_V_per_m2": -0.96, "asymmetry": 0.0}, "In1": {"Vzz_1e21_V_per_m2": 11.6, "asymmetry": 0.45, "Vzz_axis": "at right angles to c", "isotope": "115In", "quadrupole_coupling_size_MHz": 216, "highest_NQR_line_MHz": 35.5}, "In2": {"Vzz_1e21_V_per_m2": 19.6, "asymmetry": 0.59, "Vzz_axis": "at right angles to c", "isotope": "115In", "quadrupole_coupling_size_MHz": 365, "highest_NQR_line_MHz": 59.2}, "Sn": {"Vzz_1e21_V_per_m2": 18.0, "asymmetry": 0.0}}}, "ground_state": {"method": "r²SCAN", "program": "dft", "energy_above_hull_meV_per_atom": 2, "magnetic_order": "none"}, "notes_on_the_results": {"notes": ["By Löwdin's projections, In1's p orbital along the axis of Vzz holds 0.52 electrons, and the two across it 0.67 each on average; In2's p orbital along the axis of Vzz holds 0.50 electrons, and the two across it 0.71 each on average. These counts move charge from anions to cations, so they compare only between sites with like neighbours, and to about 0.03 electron. In our tests such counts followed large changes of a gradient, but not always those of about 10%.", "At La, Rh and Sn, a coarser mesh of k-points may change the gradient by up to a quarter, or by 0.04 × 10²¹ V/m² where it is small."]}, "run_times": {"this_property": ["r²SCAN single point with electric field gradients (11 atoms, 726 k-points): 12 s on 16 vCPUs (AMD EPYC).", "r²SCAN single point with electric field gradients (11 atoms, 324 k-points): 24 s on 4 vCPUs (AMD EPYC).", "r²SCAN single point (11 atoms, 324 k-points): 32 s on 4 vCPUs (AMD EPYC).", "Together these used 6.9 vCPU-minutes."]}}